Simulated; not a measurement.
{"material": "Ti(0001) on PbF₂(110) (fluorite structure)", "family": "metal films on ceramics with which they would react", "design": {"metal": "Ti(0001)", "substrate": "PbF2(110)"}, "interface": "Ti(0001) on PbF₂(110) (fluorite structure)", "metal_structure": "hcp", "model": "A clean film on a clean face, at 0 K. It is strained to a common cell with at least six of its atoms to a layer, and never to a smaller one or a multiple of that, even where the two lattices match, so it usually meets the face at many different sites. The work of adhesion is the work to part them, or twice the metal's surface energy if that is less. The contact angle follows from it by the Young–Dupré equation.", "method": "r²SCAN+rVV10 with PAW at 450 eV, in the DFT code. The learned potential PET-MAD searched for the face's reconstruction and the film's placing, and DFT relaxed the lowest that it found, with the ceramic's lower half held and the film's outer layers rigid. There is no dipole correction. Each material's crystal and surface energy, and an insulator's band edges, were calculated once beforehand, and aren't among this design's timed runs.", "check_against_measurements": {"summary": "This method failed its check. On 45 pairs that would react, changes in the work of adhesion were 1.3 J/m² from those of liquid drops, mostly read at second hand, where 0.45 was allowed and predicting none gives 0.94. Under half of the large changes had the right sign. The drops' works were divided by 0.78, for temperature. A real drop lies on the products of its reaction, while this film lies on the unreacted crystal. The angle was not scored, and the height and any barrier are unchecked.", "properties": {}}, "warnings": ["There is no spin–orbit coupling, which weakens the bonds of metallic bismuth, and lowers the conduction edge of a compound of lead or bismuth."], "caution": "Some of these results are doubtful; see the notes after them.", "work_of_adhesion_J_per_m2": 2.94, "work_to_part_J_per_m2": 2.94, "work_to_part_before_sides_relax_J_per_m2": 8.02, "work_to_part_by_PET_MAD_J_per_m2": 2.7, "given_back_as_sides_relax_J_per_m2": {"film": 0.08, "ceramic": 4.99}, "contact_angle_degrees": 77, "metal_surface_energy_J_per_m2": 2.4, "ceramic_surface_energy_mean_of_both_faces_J_per_m2": 0.43, "first_layer_above_highest_ceramic_atom_angstrom": 1.13, "first_layer_to_nearest_ceramic_atom": {"Ti–F": {"least_angstrom": 1.99, "mean_angstrom": 2.19, "film_atoms": 16, "film_atoms_near_the_least": 15, "near_means_within_angstrom": 0.35}, "Ti–Pb": {"least_angstrom": 2.67, "mean_angstrom": 3.44, "film_atoms": 16, "film_atoms_near_the_least": 1, "near_means_within_angstrom": 0.35}}, "in_the_top_angstrom_of_a_cell_of_the_bare_face": "1 Pb and 2 F", "area_angstrom2": 122.7, "film_principal_strains": [0.0267, 0.0059], "angle_as_laid_between_film_shortest_in_plane_bond_and_face_shortest_repeat_degrees": 29.5, "k_mesh": [4, 2, 1], "electron_barrier_with_HSE06_edges_eV": 2.23, "ceramic_HSE06_gap_on_its_mesh_eV": 5.75, "barrier_range_over_the_middle_atoms_eV": 0.78, "barrier_definition": "The bulk's HSE06 conduction edge, lined up on the electrostatic potential at the slab's middle atoms, less the slab's r²SCAN+rVV10 Fermi level. The range is the span of those atoms' line-ups. That span is between single sites of a thin, relaxed slab, and isn't the mean's error. In 173 test designs the innermost atoms alone moved the mean by at most about 0.25 eV.", "bulk_HSE06_and_r2SCAN_edges_seconds_on_16_CPUs": 18, "crystals": ["PbF₂ is indexed in Fm-3m, with a = 5.891 Å, as DFT relaxed it. It started from the Crystallography Open Database's entry 9014557, which PET-MAD relaxed first."], "structure_relaxed_by_PET_MAD": {"cell_angstrom": [[0.0, 5.891, 0.0], [-20.827, 0.0, 0.0], [0.0, 0.0, 26.888]], "elements": ["F", "F", "F", "F", "F", "Pb", "Pb", "Pb", "Pb", "Pb", "F", "F", "F", "F", "F", "F", "F", "F", "F", "F", "Pb", "Pb", "Pb", "Pb", "Pb", "F", "F", "F", "F", "F", "F", "F", "F", "F", "F", "Pb", "Pb", "Pb", "Pb", "Pb", "F", "F", "F", "F", "F", "F", "F", "F", "F", "F", "Pb", "Pb", "Pb", "Pb", "Pb", "F", "F", "F", "F", "F", "Ti", "Ti", "Ti", "Ti", "Ti", "Ti", "Ti", "Ti", "Ti", "Ti", "Ti", "Ti", "Ti", "Ti", "Ti", "Ti", "Ti", "Ti", "Ti", "Ti", "Ti", "Ti", "Ti", "Ti", "Ti", "Ti", "Ti", "Ti", "Ti", "Ti", "Ti", "Ti", "Ti", "Ti", "Ti", "Ti", "Ti", "Ti", "Ti", "Ti", "Ti", "Ti", "Ti", "Ti", "Ti", "Ti", "Ti", "Ti", "Ti", "Ti", "Ti", "Ti", "Ti", "Ti", "Ti", "Ti", "Ti", "Ti", "Ti", "Ti", "Ti", "Ti", "Ti", "Ti"], "positions_angstrom": [[-14.579, 1.367, 5.55], [-10.414, 1.367, 5.55], [-6.249, 1.367, 5.55], [-2.083, 1.367, 5.55], [-18.745, 1.367, 5.55], [-16.655, 5.89, 5.5], [-12.49, 5.89, 5.5], [-8.324, 5.89, 5.5], [-4.159, 5.89, 5.5], [-20.82, 5.89, 5.5], [-14.58, 4.522, 5.549], [-10.414, 4.522, 5.549], [-6.249, 4.522, 5.549], [-2.083, 4.522, 5.549], [-18.745, 4.522, 5.549], [-16.661, 4.418, 7.384], [-12.496, 4.418, 7.384], [-8.331, 4.418, 7.384], [-4.165, 4.418, 7.384], [0.0, 4.418, 7.384], [-14.579, 2.945, 7.384], [-10.413, 2.945, 7.384], [-6.248, 2.945, 7.384], [-2.083, 2.945, 7.384], [-18.744, 2.945, 7.384], [-16.661, 1.473, 7.384], [-12.496, 1.473, 7.384], [-8.331, 1.473, 7.384], [-4.165, 1.473, 7.384], [0.0, 1.473, 7.384], [-14.55, 1.636, 9.814], [-10.349, -0.512, 8.77], [-6.143, 1.421, 9.478], [-2.077, 1.418, 9.455], [-18.481, 1.61, 10.437], [-16.928, 0.073, 9.541], [-12.449, -0.016, 9.499], [-8.13, 0.006, 9.611], [-4.169, 0.065, 9.426], [-0.157, 0.031, 9.486], [-14.634, 4.606, 9.449], [-12.34, 3.848, 10.751], [-6.197, 4.63, 9.295], [-2.064, 4.628, 9.257], [-18.785, 5.667, 8.354], [-15.952, 4.874, 13.301], [-10.936, 4.953, 13.278], [-5.506, 4.87, 13.189], [-3.082, 6.323, 13.211], [2.459, 6.217, 13.205], [-14.507, 3.265, 11.381], [-10.953, 1.867, 11.811], [-8.374, 3.303, 11.84], [-0.71, 3.467, 12.188], [-18.47, 3.635, 11.604], [-15.941, 1.798, 13.281], [-13.532, 0.297, 13.333], [-8.209, 0.39, 13.234], [-5.471, 1.868, 13.197], [0.169, 0.491, 13.011], [-35.067, 7.807, 14.515], [-35.137, 4.798, 14.584], [-32.571, 6.366, 14.483], [-29.854, 7.855, 14.406], [-32.443, 3.346, 14.404], [-29.94, 4.868, 14.432], [-27.32, 6.31, 14.406], [-24.683, 7.783, 14.464], [-27.269, 3.357, 14.348], [-24.685, 4.856, 14.458], [-22.151, 6.331, 14.317], [-19.529, 7.81, 14.239], [-22.122, 3.372, 14.836], [-19.545, 4.862, 14.349], [-37.714, 6.294, 14.539], [-37.735, 3.325, 14.451], [-35.955, 6.324, 16.711], [-36.083, 3.342, 16.71], [-33.355, 4.842, 16.682], [-30.78, 6.345, 16.65], [-33.396, 7.838, 16.703], [-30.794, 3.387, 16.666], [-28.198, 4.834, 16.613], [-25.622, 6.319, 16.627], [-28.173, 7.798, 16.629], [-25.584, 3.38, 16.642], [-23.045, 4.931, 16.754], [-20.456, 6.337, 16.594], [-23.058, 7.707, 16.764], [-20.253, 3.368, 16.73], [-38.636, 4.83, 16.663], [-38.67, 7.762, 16.649], [-35.046, 7.788, 19.075], [-35.046, 4.842, 19.075], [-32.443, 6.315, 19.075], [-29.839, 7.788, 19.075], [-32.443, 3.37, 19.075], [-29.839, 4.842, 19.075], [-27.236, 6.315, 19.075], [-24.633, 7.788, 19.075], [-27.236, 3.37, 19.075], [-24.633, 4.842, 19.075], [-22.029, 6.315, 19.075], [-19.426, 7.788, 19.075], [-22.029, 3.37, 19.075], [-19.426, 4.842, 19.075], [-37.649, 6.315, 19.075], [-37.649, 3.37, 19.075], [-35.914, 6.315, 21.388], [-35.914, 3.37, 21.388], [-33.311, 4.842, 21.388], [-30.707, 6.315, 21.388], [-33.311, 7.788, 21.388], [-30.707, 3.37, 21.388], [-28.104, 4.842, 21.388], [-25.5, 6.315, 21.388], [-28.104, 7.788, 21.388], [-25.5, 3.37, 21.388], [-22.897, 4.842, 21.388], [-20.294, 6.315, 21.388], [-22.897, 7.788, 21.388], [-20.294, 3.37, 21.388], [-38.517, 4.842, 21.388], [-38.517, 7.788, 21.388]]}, "structure_relaxed_by_DFT": {"cell_angstrom": [[0.0, 5.891, 0.0], [-20.827, 0.0, 0.0], [0.0, 0.0, 26.888]], "elements": ["F", "F", "F", "F", "F", "Pb", "Pb", "Pb", "Pb", "Pb", "F", "F", "F", "F", "F", "F", "F", "F", "F", "F", "Pb", "Pb", "Pb", "Pb", "Pb", "F", "F", "F", "F", "F", "F", "F", "F", "F", "F", "Pb", "Pb", "Pb", "Pb", "Pb", "F", "F", "F", "F", "F", "F", "F", "F", "F", "F", "Pb", "Pb", "Pb", "Pb", "Pb", "F", "F", "F", "F", "F", "Ti", "Ti", "Ti", "Ti", "Ti", "Ti", "Ti", "Ti", "Ti", "Ti", "Ti", "Ti", "Ti", "Ti", "Ti", "Ti", "Ti", "Ti", "Ti", "Ti", "Ti", "Ti", "Ti", "Ti", "Ti", "Ti", "Ti", "Ti", "Ti", "Ti", "Ti", "Ti", "Ti", "Ti", "Ti", "Ti", "Ti", "Ti", "Ti", "Ti", "Ti", "Ti", "Ti", "Ti", "Ti", "Ti", "Ti", "Ti", "Ti", "Ti", "Ti", "Ti", "Ti", "Ti", "Ti", "Ti", "Ti", "Ti", "Ti", "Ti", "Ti", "Ti", "Ti", "Ti"], "positions_angstrom": [[-14.579, 1.367, 5.55], [-10.414, 1.367, 5.55], [-6.249, 1.367, 5.55], [-2.083, 1.367, 5.55], [-18.745, 1.367, 5.55], [-16.655, 5.89, 5.5], [-12.49, 5.89, 5.5], [-8.324, 5.89, 5.5], [-4.159, 5.89, 5.5], [-20.82, 5.89, 5.5], [-14.58, 4.522, 5.549], [-10.414, 4.522, 5.549], [-6.249, 4.522, 5.549], [-2.083, 4.522, 5.549], [-18.745, 4.522, 5.549], [-16.661, 4.418, 7.384], [-12.496, 4.418, 7.384], [-8.331, 4.418, 7.384], [-4.165, 4.418, 7.384], [0.0, 4.418, 7.384], [-14.579, 2.945, 7.384], [-10.413, 2.945, 7.384], [-6.248, 2.945, 7.384], [-2.083, 2.945, 7.384], [-18.744, 2.945, 7.384], [-16.661, 1.473, 7.384], [-12.496, 1.473, 7.384], [-8.331, 1.473, 7.384], [-4.165, 1.473, 7.384], [0.0, 1.473, 7.384], [-14.596, 1.603, 9.872], [-10.369, -0.462, 8.671], [-6.09, 1.473, 9.498], [-2.063, 1.462, 9.448], [-18.553, 1.65, 10.317], [-16.918, 0.074, 9.478], [-12.452, -0.006, 9.461], [-8.15, 0.009, 9.561], [-4.169, 0.086, 9.444], [-0.126, 0.084, 9.475], [-14.686, 4.688, 9.282], [-12.413, 3.709, 10.402], [-6.169, 4.683, 9.224], [-2.024, 4.678, 9.214], [-18.78, 5.719, 8.273], [-15.937, 4.856, 13.163], [-10.91, 4.873, 13.106], [-5.5, 4.831, 13.046], [-3.121, 6.284, 13.037], [2.519, 6.225, 13.028], [-14.517, 3.343, 11.275], [-10.814, 1.821, 11.728], [-8.256, 3.317, 11.676], [-0.834, 3.386, 12.026], [-18.536, 3.638, 11.461], [-15.934, 1.798, 13.1], [-13.537, 0.257, 13.127], [-8.193, 0.318, 13.065], [-5.477, 1.829, 13.052], [0.219, 0.418, 12.824], [-35.058, 7.761, 14.328], [-35.112, 4.754, 14.434], [-32.567, 6.309, 14.297], [-29.863, 7.807, 14.254], [-32.471, 3.305, 14.28], [-29.933, 4.814, 14.299], [-27.315, 6.274, 14.238], [-24.664, 7.74, 14.296], [-27.236, 3.325, 14.252], [-24.663, 4.824, 14.296], [-22.106, 6.28, 14.151], [-19.524, 7.732, 14.077], [-22.205, 3.338, 14.644], [-19.518, 4.851, 14.183], [-37.677, 6.29, 14.386], [-37.713, 3.312, 14.31], [-35.957, 6.305, 16.528], [-36.071, 3.271, 16.529], [-33.324, 4.817, 16.513], [-30.81, 6.322, 16.474], [-33.414, 7.793, 16.524], [-30.818, 3.34, 16.504], [-28.194, 4.821, 16.454], [-25.678, 6.288, 16.46], [-28.204, 7.747, 16.457], [-25.512, 3.343, 16.469], [-23.036, 4.923, 16.572], [-20.46, 6.302, 16.394], [-23.041, 7.651, 16.572], [-20.267, 3.317, 16.493], [-38.622, 4.816, 16.487], [-38.728, 7.722, 16.463], [-35.074, 7.761, 18.852], [-35.074, 4.816, 18.852], [-32.471, 6.288, 18.852], [-29.868, 7.761, 18.852], [-32.471, 3.343, 18.852], [-29.868, 4.816, 18.852], [-27.264, 6.288, 18.852], [-24.661, 7.761, 18.852], [-27.264, 3.343, 18.852], [-24.661, 4.816, 18.852], [-22.058, 6.288, 18.852], [-19.454, 7.761, 18.852], [-22.058, 3.343, 18.852], [-19.454, 4.816, 18.852], [-37.678, 6.288, 18.852], [-37.678, 3.343, 18.852], [-35.942, 6.288, 21.165], [-35.942, 3.343, 21.165], [-33.339, 4.816, 21.165], [-30.736, 6.288, 21.165], [-33.339, 7.761, 21.165], [-30.736, 3.343, 21.165], [-28.132, 4.816, 21.165], [-25.529, 6.288, 21.165], [-28.132, 7.761, 21.165], [-25.529, 3.343, 21.165], [-22.926, 4.816, 21.165], [-20.322, 6.288, 21.165], [-22.926, 7.761, 21.165], [-20.322, 3.343, 21.165], [-38.546, 4.816, 21.165], [-38.546, 7.761, 21.165]]}, "notes_on_the_results": {"warnings": ["This interface has reacted: the film has pulled 1 Pb out of place, breaking each one's shortest bond to the ceramic. So these works are not those of an intact interface.", "The ceramic's top, from which the height is taken, is at its highest F, and 1.63 Å above the bare face's. Of the atoms in its outer 1 Å, 10 of 10 F have risen by 1.35 to 1.69 Å, 3 of 5 Pb have risen by 0.15 to 0.50 Å and 1 of 5 Pb has sunk by 0.25 Å. The rest have kept their heights within 0.1 Å.", "Relaxed from where they part, the two sides would give 3.12 J/m². The work to part is less, since a side lies lower when it's relaxed as it was first made.", "The ceramic itself would cleave for less than the work of adhesion, at 0.86 J/m².", "In every placing that PET-MAD tried, some atom left its layer, so this interface is not abrupt.", "By PET-MAD's energies of known phases, these two would react, by 0.49 eV an atom. This is their contact before any new phase has grown."]}, "run_times": ["search of a film's placings with PET-MAD (124 atoms): 251 s on 16 vCPUs (AMD EPYC).", "r²SCAN+rVV10 relaxation of a slab, 8 runs (60 to 124 atoms): 47 to 1,222 s each on 16 vCPUs (AMD EPYC, Intel Xeon).", "r²SCAN+rVV10 levels of a slab (124 atoms): 145 s on 16 vCPUs (Intel Xeon)."]}